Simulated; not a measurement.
{"material": "Pm-3m RuAl(110) on Fm-3m CoSi₂(110)", "family": "joints between two conductors", "design": {"substrate": "CoSi2", "film": "RuAl", "fit": 1}, "method": "One abrupt interface between two stoichiometric slabs in vacuum, at 0 K, with the film strained to the substrate. Indices are on the axes of each space group's standard setting. Each crystal was relaxed beforehand in r²SCAN+rVV10 in VASP. The learned potential PET-MAD ranked its faces and endings, and with D3 chose the arrangement, and but for magnetic metals and some other magnets set the film's thinning and inner displacements and each slab's far face, which DFT holds as they are. r²SCAN+rVV10 in our DFT code (PAW, 480 eV, dipole correction) relaxed up to 6 Å on each side of the interface, and the same atoms of each slab alone, for up to three pairs of endings. The values are those of the pair with the highest work of separation less the cost of its two cuts, which is the potential's less what the bare slabs gain in DFT.", "check_against_measurements": {"summary": "The works were compared with published values for 30 pairs. The 6 pairs of solid elements, whose values rest on estimated surface energies, were 0.27 J/m² off (root mean square), but the 24 of a metal on a carbide, nitride or boride, mostly measured as liquid drops and then raised by 28% (the median by which the solid metals' calculated surface energies exceed their liquids' measured surface tensions), were 1.3 J/m² too high on average, and their differences hardly beat predicting none (1.15 against 1.26 J/m²). The work functions of 41 faces, nearly all of elements, were 0.31 eV off, and 0.11 eV too low on average. Works between other compounds, and the distance, are unchecked. About a fifth of the library was added after this comparison: most of its magnets, ordered alloys and semimetals, every crystal of over 24 atoms, and those with Pr, Nd or a noble gas.", "properties": {"work of separation": {"bar": "missed, with an error in a change of 1.18 J/m², against a bar of 0.45 and 1.44 for predicting no change", "least_change_taken_as_resolved": "1.45 J/m²"}, "contact potential": {"bar": "missed, with an error in a change of 0.41 eV, against a bar of 0.30 and 0.82 for predicting no change", "least_change_taken_as_resolved": "0.45 eV"}}}, "warnings": ["Nothing tests how far the two crystals would react in time, or whether this interface could be grown. Other faces, endings or oxygen contents can give very different values."], "substrate": {"formula": "CoSi2", "space_group": "Fm-3m", "lattice_lengths_A": [5.308, 5.308, 5.308], "face": "(110)", "cells_in_the_ending": 1, "outer_planes_before_relaxing": "CoSi₂, CoSi₂ at 1.9 Å", "on_the_relaxed_bare_face": "each element's outermost atom lies at a depth of 0.0 Å for Co and 0.1 Å for Si", "bare_work_function_eV": 5.02}, "film": {"formula": "RuAl", "space_group": "Pm-3m", "lattice_lengths_A": [2.979, 2.979, 2.979], "face": "(110)", "cells_in_the_ending": 1, "outer_planes_before_relaxing": "RuAl, RuAl at 2.1 Å", "on_the_relaxed_bare_face": "each element's outermost atom lies at a depth of 0.0 Å for Ru and 0.0 Å for Al", "note": "The lattice lengths are the unstrained crystal's, and the bare levels the strained film's.", "bare_work_function_eV": 4.78}, "fit": "3 cells of RuAl(110) on 2 of CoSi₂(110), with [1-11] along [001], in 39.8 Å² and 78 atoms; the film is strained by +2.9% and +2.9% in the plane and −1.9% along its normal", "values": {"work_of_separation_J_per_m2": 4.51, "shortest_distance_across_A": 2.4, "contact_potential_eV": -0.23}, "standard_errors": {}, "definitions": {"work_of_separation_J_per_m2": "The energy to part the interface into two relaxed slabs, with the film still strained.", "shortest_distance_across_A": "The shortest distance between an atom of the substrate and one of the film.", "contact_potential_eV": "The film's work function less the substrate's, on the bare faces that join."}, "search": ["the learned potential PET-MAD, with D3's dispersion, relaxed 32 placings, and has a work of separation of 4.57 J/m² for this one", "CoSi₂ ends, before relaxing and in one cell of its face, in CoSi₂, CoSi₂ at 1.9 Å", "RuAl ends, before relaxing and in one cell of its face, in RuAl, RuAl at 2.1 Å"], "other_endings": [], "bonding": "shortest distance across 2.40 Å (Ru–Si, the film's atom first); contacts within 1.17 times their covalent radii and 0.7 Å of both atoms' shortest: Ru–Si 10.0 per nm² at 2.40–2.41 Å, Al–Co 5.0 per nm² at 2.43–2.44 Å, Al–Si 10.0 per nm² at 2.60–2.64 Å, Ru–Co 10.0 per nm² at 2.65–2.69 Å", "structure": {"cell_A": [[0.0, 5.308, 0.0], [-7.507, 0.0, 0.0], [0.0, 0.0, 38.4]], "symbols": "Co Si Si Co Si Si Co Si Si Co Si Si Co Si Si Co Si Si Co Si Si Co Si Si Co Si Si Co Si Si Co Si Si Co Si Si Co Si Si Co Si Si Ru Al Ru Al Ru Al Ru Al Ru Al Ru Al Ru Al Ru Al Ru Al Ru Al Ru Al Ru Al Ru Al Ru Al Ru Al Ru Al Ru Al Ru Al", "substrate_atoms": 42, "positions_from_the_learned_potential_A": [[-3.76, 0.0, 7.45], [-1.88, 1.28, 7.52], [-1.88, 4.03, 7.51], [-1.88, 2.66, 9.32], [-3.75, 3.99, 9.29], [-3.75, 1.32, 9.29], [-3.76, 0.0, 11.16], [-1.88, 1.33, 11.19], [-1.88, 3.99, 11.19], [-1.88, 2.65, 13.04], [-3.75, 3.98, 13.04], [-3.75, 1.33, 13.04], [-3.76, 0.0, 14.9], [-1.88, 1.31, 14.89], [-1.88, 3.99, 14.9], [-1.88, 2.65, 16.75], [-3.74, 3.99, 16.76], [-3.74, 1.31, 16.78], [-3.75, 0.01, 18.64], [-1.86, 1.32, 18.59], [-1.88, 3.95, 18.61], [-0.0, 0.0, 7.45], [-5.63, 1.28, 7.52], [-5.63, 4.03, 7.51], [-5.63, 2.66, 9.32], [-0.0, 3.99, 9.29], [-7.51, 1.32, 9.29], [-0.0, 0.0, 11.16], [-5.63, 1.33, 11.19], [-5.63, 3.99, 11.19], [-5.63, 2.65, 13.04], [0.0, 3.98, 13.04], [0.0, 1.33, 13.04], [-7.5, 5.3, 14.9], [-5.63, 1.32, 14.9], [-5.63, 3.98, 14.91], [-5.63, 2.65, 16.79], [-0.01, 3.98, 16.78], [-0.01, 1.31, 16.76], [-7.5, 5.28, 18.64], [-5.68, 1.36, 18.6], [-5.57, 3.95, 18.6], [-1.88, 0.01, 30.95], [-4.39, 4.44, 30.93], [-3.14, 3.55, 28.91], [-3.14, 0.9, 28.94], [-1.88, 0.02, 26.88], [-4.39, 4.44, 26.86], [-3.13, 3.55, 24.81], [-3.13, 0.89, 24.83], [-1.89, 0.02, 22.76], [-4.39, 4.44, 22.76], [-3.16, 3.56, 20.6], [-3.15, 0.9, 20.81], [-4.39, 1.78, 30.95], [-6.89, 0.9, 30.93], [-5.64, 0.01, 28.91], [-5.64, 2.67, 28.94], [-4.39, 1.79, 26.88], [-6.89, 0.9, 26.86], [-5.64, 0.02, 24.82], [-5.64, 2.67, 24.83], [-4.37, 1.78, 22.79], [-6.89, 0.9, 22.76], [-5.63, 0.01, 20.57], [-5.64, 2.66, 20.89], [-6.89, 3.55, 30.95], [-1.89, 2.67, 30.93], [-0.63, 1.78, 28.91], [-0.64, 4.44, 28.94], [-6.89, 3.56, 26.88], [-1.88, 2.67, 26.86], [-0.64, 1.79, 24.81], [-0.64, 4.44, 24.83], [-6.9, 3.56, 22.79], [-1.88, 2.67, 22.72], [-0.61, 1.78, 20.58], [-0.62, 4.44, 20.82]], "relaxed_positions_A": [[-3.76, 0.0, 7.45], [-1.88, 1.28, 7.52], [-1.88, 4.03, 7.51], [-1.88, 2.66, 9.32], [-3.75, 3.99, 9.29], [-3.75, 1.32, 9.29], [-3.76, 0.0, 11.16], [-1.88, 1.33, 11.19], [-1.88, 3.99, 11.19], [-1.88, 2.65, 13.04], [-3.75, 3.98, 13.04], [-3.75, 1.33, 13.04], [-3.75, -0.0, 14.91], [-1.88, 1.32, 14.91], [-1.87, 3.99, 14.92], [-1.88, 2.65, 16.8], [-3.75, 4.0, 16.77], [-3.75, 1.31, 16.8], [-3.76, -0.01, 18.68], [-1.87, 1.32, 18.61], [-1.88, 3.98, 18.62], [-0.0, 0.0, 7.45], [-5.63, 1.28, 7.52], [-5.63, 4.03, 7.51], [-5.63, 2.66, 9.32], [-0.0, 3.99, 9.29], [-7.51, 1.32, 9.29], [-0.0, 0.0, 11.16], [-5.63, 1.33, 11.19], [-5.63, 3.99, 11.19], [-5.63, 2.65, 13.04], [0.0, 3.98, 13.04], [0.0, 1.33, 13.04], [-7.51, 5.31, 14.91], [-5.63, 1.32, 14.91], [-5.63, 3.98, 14.91], [-5.63, 2.65, 16.81], [-0.01, 4.0, 16.8], [-0.0, 1.31, 16.77], [-7.5, 5.31, 18.68], [-5.64, 1.35, 18.62], [-5.62, 3.96, 18.62], [-1.88, 0.01, 31.01], [-4.39, 4.43, 30.99], [-3.14, 3.55, 28.96], [-3.14, 0.89, 29.0], [-1.88, 0.01, 26.94], [-4.39, 4.43, 26.92], [-3.13, 3.56, 24.86], [-3.12, 0.9, 24.88], [-1.88, 0.01, 22.79], [-4.39, 4.44, 22.81], [-3.16, 3.61, 20.63], [-3.15, 0.94, 20.84], [-4.39, 1.78, 31.01], [-6.89, 0.89, 30.99], [-5.64, 0.01, 28.96], [-5.64, 2.66, 29.0], [-4.39, 1.78, 26.94], [-6.89, 0.9, 26.92], [-5.64, 0.01, 24.87], [-5.64, 2.67, 24.88], [-4.37, 1.78, 22.82], [-6.88, 0.89, 22.81], [-5.63, 0.01, 20.61], [-5.64, 2.66, 20.92], [-6.89, 3.55, 31.01], [-1.89, 2.66, 30.99], [-0.63, 1.78, 28.96], [-0.64, 4.43, 29.0], [-6.89, 3.55, 26.94], [-1.88, 2.66, 26.92], [-0.64, 1.77, 24.86], [-0.65, 4.43, 24.88], [-6.9, 3.55, 22.82], [-1.88, 2.66, 22.76], [-0.61, 1.73, 20.62], [-0.62, 4.4, 20.85]], "largest_force_eV_per_A": 0.017}, "run_times": ["structure search with the learned potential PET-MAD and D3 (78 atoms): 114 s on 16 vCPUs (AMD EPYC).", "r²SCAN+rVV10 relaxation of a slab in our DFT code, 3 runs (36 to 78 atoms): 42 to 242 s each on 16 vCPUs (AMD EPYC, Intel Xeon).", "r²SCAN+rVV10 single point of a slab in our DFT code, 3 runs (36 to 78 atoms): 20 to 112 s each on 16 vCPUs (AMD EPYC)."]}